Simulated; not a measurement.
{"material": "amorphous SiO₂/largely crystalline HfO₂ with an oxide layer of P", "family": "dipole layers between amorphous silica and largely crystalline hafnia", "design": {"dopant": "P", "codopant": null, "share": 50}, "added_cations_1e14_per_cm2": {"P": 7.26}, "method": "Learned potentials made this structure. NEP89 quenched the two films, and PET-MAD relaxed them, and then, with every mass set to 25 u, melted the middle of the stack at 5000 K, held it at 3200 K for 4.5 ps, cooled it to 1400 K in 9 ps and then to 100 K, and relaxed it. r²SCAN at 500 eV (PAW, Γ point, dipole correction) then relaxed it for up to 12 steps, towards 0.12 eV/Å. Atoms tagged 0 stayed where the potentials put them, and those tagged 2 moved as one body. The undoped stacks' and crystalline oxides' values were calculated beforehand in the DFT code, with the same PAW files. A threshold shift is the vacuum step of a blank, which is the same stack with a layer of HfO₂, less this stack's. In trials with P alone, no chain of bonds joined the silica to the hafnia in 3 of 16 cells. The shift of such a cell is that of two separate faces with the oxide between them, and not of a bonded gate stack.", "check_against_measurements": "This method missed its check: for six elements, differences between mean shifts were 0.32 V off, where 0.25 was allowed and predicting no change gives 0.44. That supports a large change's direction, and not its size. The other quantities are unchecked. No measured shift was compared for P.", "limits": "There is no silicon channel, gate metal or fixed charge, and the layer was put at the interface by hand. The potentials have no explicit long-range electrostatics. PET-MAD's energies favour large dipoles more than r²SCAN's do, so it probably exaggerates differences between layers. The slab's free faces can set its gap. The melt's height is fixed by an assumed volume for each oxide, which the added thickness mostly repeats.", "note": "This is one small glass. Its step scatters from glass to glass by 0.6 to 1.2 V, depending on the layer, so only the mean of many is a prediction. A state's shares are as the DFT code divides it among the atoms, and another division would give other shares.", "zero_of_the_shifts": "The blank only adds HfO₂ to HfO₂, which should shift nothing, yet its vacuum step lies 0.26 ± 0.05 V from that of the stack with no layer, for an unknown cause. So the zero of these shifts is unsure by about that much, and those from the blank were mostly more negative than the measured ones.", "threshold_shift_of_all_cells_V": {"mean": -0.386, "standard_error": 0.126, "cells": 123, "mean_from_the_stack_with_no_layer": -0.117}, "r2SCAN": {"vacuum_step_hafnia_less_silica_eV": -0.812, "slab_gap_eV": 4.293, "highest_filled_state_shares": {"Si": 0.0, "O": 0.96, "Hf": 0.03, "P": 0.01}, "lowest_empty_state_shares": {"Si": 0.0, "O": 0.4, "Hf": 0.6, "P": 0.0}, "threshold_shift_V": -1.27, "largest_force_left_eV_per_angstrom": 0.097, "dopants": {"P": {"effective_coordination_number": 3.8, "oxygen_bond_angstrom": 1.539, "share_of_its_oxygens_on_Si": 0.23, "share_of_its_oxygens_on_Hf": 0.38}}, "Si_O_Si_bridges": 45, "oxygens_on_one_Si": 6, "O_O_bonds": 0}, "structure_from_the_learned_potentials": {"cell_angstrom": [10.5, 10.5, 30.0], "elements": "Si Si Si O O Si O Si O O O O O Si O Si O Si O O O Si O O Si O O O O O Si Si Si O Si Si O Si O O O O Si O Si O O O O O Si Si O O O Si Si O O O Si O O Si O O O O O O O O Hf O O O Hf O O O O O O O O O O O Hf Hf O O O O Hf O Hf Hf Hf Hf Hf O O O O Hf O Hf O Hf Hf O O O O Hf O O Hf O Hf Hf Hf O O Hf Hf O Hf Hf O O O O Hf O O O O O O O O O O O O O O O O O P O P P P O P O P O O P O O O O O O P O", "tags": "1000001001111010101000100000111111001100000110100011111111101111011010001222122122122221111112211121212112121222112111222112211122122121112212211111111111111111111111111111", "positions_angstrom": [[4.591, 5.943, 11.66], [4.351, 6.326, 8.656], [2.448, 8.462, 7.807], [2.838, 4.144, 5.967], [7.627, 9.33, 5.109], [5.653, 1.527, 7.556], [5.198, 0.706, 8.856], [7.677, 0.293, 5.803], [6.146, 0.677, 6.237], [1.45, 8.115, 15.571], [7.711, 7.504, 12.298], [3.906, 6.087, 10.204], [4.278, 7.324, 12.424], [7.079, 5.138, 5.909], [7.706, 9.871, 11.156], [1.261, 4.443, 6.216], [0.794, 4.052, 10.725], [0.442, 7.311, 6.157], [4.564, 9.111, 10.442], [1.574, 8.473, 6.423], [0.241, 3.421, 5.415], [9.214, 2.897, 5.732], [8.761, 5.076, 11.851], [8.537, 1.519, 5.072], [8.112, 7.9, 5.739], [5.745, 7.101, 8.497], [7.882, 7.853, 7.36], [10.353, 6.924, 7.608], [9.295, 4.115, 9.496], [10.159, 10.474, 11.619], [0.063, 7.646, 9.079], [9.121, 10.134, 10.411], [7.671, 6.176, 11.366], [0.288, 6.277, 9.88], [7.291, 6.694, 8.349], [4.309, 4.074, 6.645], [5.758, 9.361, 12.781], [7.312, 9.065, 12.498], [3.362, 9.729, 8.155], [4.557, 2.524, 6.957], [8.149, 4.062, 5.347], [8.451, 0.153, 7.221], [8.473, 1.536, 8.089], [9.537, 8.765, 9.644], [4.034, 10.327, 9.497], [7.405, 5.312, 7.501], [1.454, 8.454, 9.073], [3.285, 7.091, 7.721], [7.002, 2.208, 8.159], [9.685, 7.836, 5.305], [4.392, 8.875, 12.055], [9.664, 3.935, 11.1], [7.943, 6.593, 9.81], [4.012, 4.826, 12.697], [9.502, 2.536, 11.851], [10.431, 1.353, 12.418], [2.88, 0.742, 12.066], [9.042, 0.973, 9.504], [1.528, 1.539, 12.386], [4.376, 4.826, 8.08], [4.023, 4.613, 14.279], [6.161, 5.595, 11.464], [4.102, 1.466, 12.873], [0.327, 4.743, 9.284], [0.984, 4.418, 7.836], [3.127, 0.781, 10.456], [3.065, 9.683, 12.513], [9.368, 2.627, 7.33], [8.143, 9.629, 13.8], [7.318, 6.586, 5.174], [1.026, 5.926, 5.579], [5.529, 4.662, 5.719], [1.38, 9.813, 20.84], [3.87, 6.37, 23.105], [6.357, 1.124, 24.864], [3.87, 9.87, 23.107], [6.803, 2.875, 20.889], [6.399, 6.371, 22.907], [1.152, 6.366, 22.928], [5.256, 4.63, 21.269], [6.356, 4.622, 24.862], [3.557, 1.117, 24.925], [5.528, 2.932, 19.336], [8.796, 8.118, 24.928], [1.111, 4.617, 24.884], [6.357, 8.127, 24.857], [9.126, 2.864, 23.113], [8.468, 2.886, 19.742], [6.462, 9.764, 20.782], [4.029, 8.088, 18.51], [7.916, 9.753, 19.232], [2.954, 2.911, 19.357], [2.482, 8.157, 20.192], [6.398, 9.877, 22.903], [2.408, 6.368, 24.508], [5.3, 8.111, 21.368], [1.378, 6.482, 20.818], [9.128, 4.808, 19.574], [10.244, 1.115, 23.408], [9.103, 0.894, 19.682], [7.649, 9.869, 24.492], [0.018, 8.108, 21.306], [1.153, 9.869, 22.927], [4.845, 6.986, 16.817], [2.21, 7.144, 17.774], [2.408, 2.866, 24.507], [4.949, 6.485, 19.368], [10.241, 4.615, 23.41], [7.96, 6.448, 19.156], [7.649, 6.368, 24.494], [2.408, 9.868, 24.508], [9.126, 9.866, 23.111], [7.795, 8.1, 21.069], [2.538, 0.905, 20.674], [6.401, 2.867, 22.905], [1.412, 2.778, 20.693], [2.552, 4.912, 20.646], [5.225, 1.119, 21.197], [7.649, 2.865, 24.494], [3.556, 8.118, 24.924], [4.988, 4.62, 23.388], [4.209, 4.509, 19.513], [6.532, 6.489, 20.793], [1.154, 2.862, 22.926], [3.872, 2.869, 23.109], [9.196, 8.131, 19.542], [4.201, 1.283, 19.356], [0.016, 6.354, 19.415], [4.987, 8.121, 23.386], [4.989, 1.12, 23.388], [4.881, 9.701, 19.374], [1.112, 8.119, 24.885], [8.795, 4.615, 24.926], [9.577, 10.232, 15.75], [10.242, 8.118, 23.41], [7.725, 4.79, 21.061], [0.039, 1.215, 21.27], [0.041, 4.425, 21.123], [1.113, 1.119, 24.885], [8.799, 1.114, 24.926], [5.16, 1.08, 17.451], [9.126, 6.367, 23.116], [3.555, 4.619, 24.923], [4.151, 9.28, 16.794], [10.486, 9.869, 19.472], [5.382, 5.024, 15.19], [7.766, 8.492, 16.097], [3.932, 0.721, 15.276], [0.258, 2.025, 16.247], [9.674, 3.961, 17.588], [5.982, 2.058, 14.442], [3.172, 5.598, 15.32], [8.701, 9.044, 15.139], [1.459, 0.197, 14.961], [0.164, 0.784, 15.229], [4.554, 1.829, 14.332], [4.442, 5.642, 16.329], [0.323, 6.236, 16.102], [0.972, 7.453, 16.979], [2.83, 0.625, 17.738], [4.017, 0.294, 16.816], [3.622, 3.081, 14.627], [9.716, 7.956, 14.504], [10.008, 2.485, 17.586], [0.964, 6.406, 13.538], [10.345, 8.193, 17.602], [7.688, 0.971, 21.111], [8.891, 1.465, 17.684], [4.181, 4.652, 17.445], [0.398, 2.239, 18.861], [0.523, 7.094, 14.731], [9.948, 1.385, 13.986]]}, "structure_after_r2SCAN": {"cell_angstrom": [10.5, 10.5, 30.0], "elements": "Si Si Si O O Si O Si O O O O O Si O Si O Si O O O Si O O Si O O O O O Si Si Si O Si Si O Si O O O O Si O Si O O O O O Si Si O O O Si Si O O O Si O O Si O O O O O O O O Hf O O O Hf O O O O O O O O O O O Hf Hf O O O O Hf O Hf Hf Hf Hf Hf O O O O Hf O Hf O Hf Hf O O O O Hf O O Hf O Hf Hf Hf O O Hf Hf O Hf Hf O O O O Hf O O O O O O O O O O O O O O O O O P O P P P O P O P O O P O O O O O O P O", "tags": "1000001001111010101000100000111111001100000110100011111111101111011010001222122122122221111112211121212112121222112111222112211122122121112212211111111111111111111111111111", "positions_angstrom": [[4.598, 5.898, 11.639], [4.351, 6.326, 8.656], [2.448, 8.462, 7.807], [2.838, 4.144, 5.967], [7.627, 9.33, 5.109], [5.653, 1.527, 7.556], [5.222, 0.681, 8.846], [7.677, 0.293, 5.803], [6.146, 0.677, 6.237], [1.531, 8.053, 15.483], [7.695, 7.487, 12.275], [3.898, 6.08, 10.195], [4.317, 7.273, 12.42], [7.079, 5.138, 5.909], [7.708, 9.863, 11.139], [1.261, 4.443, 6.216], [0.796, 4.046, 10.723], [0.442, 7.311, 6.157], [4.597, 9.081, 10.431], [1.574, 8.473, 6.423], [0.241, 3.421, 5.415], [9.214, 2.897, 5.732], [8.768, 5.065, 11.844], [8.537, 1.519, 5.072], [8.112, 7.9, 5.739], [5.745, 7.101, 8.497], [7.882, 7.853, 7.36], [10.353, 6.924, 7.608], [9.298, 4.108, 9.492], [10.18, 10.466, 11.585], [0.068, 7.641, 9.08], [9.123, 10.127, 10.398], [7.672, 6.158, 11.35], [0.302, 6.271, 9.871], [7.291, 6.694, 8.349], [4.309, 4.074, 6.645], [5.761, 9.335, 12.78], [7.315, 9.05, 12.479], [3.362, 9.729, 8.155], [4.557, 2.524, 6.957], [8.149, 4.062, 5.347], [8.451, 0.153, 7.221], [8.473, 1.536, 8.089], [9.538, 8.761, 9.628], [4.063, 10.296, 9.488], [7.405, 5.312, 7.501], [1.458, 8.448, 9.072], [3.285, 7.091, 7.721], [7.002, 2.208, 8.159], [9.685, 7.836, 5.305], [4.403, 8.827, 12.046], [9.67, 3.923, 11.096], [7.96, 6.585, 9.799], [4.036, 4.727, 12.623], [9.516, 2.524, 11.845], [10.467, 1.342, 12.379], [2.888, 0.68, 12.017], [9.041, 0.971, 9.496], [1.564, 1.533, 12.316], [4.376, 4.826, 8.08], [4.086, 4.439, 14.193], [6.168, 5.563, 11.418], [4.177, 1.344, 12.764], [0.328, 4.738, 9.286], [0.984, 4.418, 7.836], [3.12, 0.738, 10.408], [3.045, 9.614, 12.452], [9.368, 2.627, 7.33], [8.199, 9.6, 13.75], [7.318, 6.586, 5.174], [1.026, 5.926, 5.579], [5.529, 4.662, 5.719], [1.486, 9.555, 20.734], [4.027, 6.096, 23.006], [6.514, 0.849, 24.765], [4.027, 9.595, 23.008], [6.931, 2.615, 20.786], [6.557, 6.096, 22.808], [1.31, 6.092, 22.829], [5.402, 4.358, 21.158], [6.514, 4.347, 24.763], [3.715, 0.842, 24.826], [5.668, 2.679, 19.214], [8.954, 7.843, 24.829], [1.269, 4.342, 24.786], [6.514, 7.852, 24.758], [9.284, 2.589, 23.014], [8.592, 2.626, 19.646], [6.592, 9.5, 20.676], [4.109, 7.84, 18.419], [8.036, 9.497, 19.128], [3.104, 2.662, 19.3], [2.583, 7.899, 20.039], [6.556, 9.602, 22.804], [2.566, 6.093, 24.409], [5.444, 7.845, 21.268], [1.486, 6.213, 20.716], [9.253, 4.55, 19.493], [10.402, 0.84, 23.309], [9.226, 0.633, 19.574], [7.807, 9.594, 24.393], [0.16, 7.851, 21.203], [1.311, 9.594, 22.828], [4.94, 6.775, 16.721], [2.279, 6.891, 17.603], [2.566, 2.591, 24.408], [5.068, 6.245, 19.268], [10.399, 4.34, 23.311], [8.07, 6.178, 19.058], [7.807, 6.093, 24.396], [2.566, 9.593, 24.409], [9.283, 9.591, 23.012], [7.936, 7.839, 20.964], [2.672, 0.615, 20.521], [6.559, 2.592, 22.806], [1.556, 2.499, 20.6], [2.712, 4.705, 20.516], [5.363, 0.859, 21.079], [7.807, 2.59, 24.395], [3.714, 7.843, 24.825], [5.145, 4.345, 23.29], [4.352, 4.266, 19.407], [6.665, 6.226, 20.691], [1.311, 2.587, 22.827], [4.029, 2.594, 23.01], [9.313, 7.866, 19.439], [4.352, 1.036, 19.234], [0.126, 6.102, 19.318], [5.144, 7.847, 23.287], [5.146, 0.845, 23.289], [4.988, 9.427, 19.269], [1.27, 7.844, 24.786], [8.953, 4.34, 24.827], [9.758, 10.087, 15.641], [10.4, 7.843, 23.311], [7.871, 4.528, 20.981], [0.187, 0.926, 21.16], [0.204, 4.172, 21.018], [1.27, 0.844, 24.786], [8.956, 0.839, 24.828], [5.326, 0.763, 17.342], [9.284, 6.092, 23.017], [3.713, 4.344, 24.824], [4.133, 9.06, 16.687], [10.612, 9.597, 19.344], [5.458, 4.853, 15.071], [7.931, 8.338, 15.972], [4.111, 0.519, 15.143], [0.427, 1.851, 16.188], [9.81, 3.75, 17.511], [6.09, 1.948, 14.281], [3.239, 5.4, 15.251], [8.833, 8.946, 15.022], [1.589, 0.121, 14.747], [0.304, 0.673, 15.12], [4.668, 1.671, 14.218], [4.528, 5.437, 16.234], [0.445, 6.105, 15.802], [1.053, 7.242, 16.814], [2.953, 0.531, 17.559], [4.13, 0.078, 16.691], [3.714, 2.899, 14.543], [9.844, 7.918, 14.292], [10.143, 2.278, 17.513], [1.185, 6.523, 13.298], [10.398, 7.897, 17.472], [7.827, 0.708, 21.009], [9.04, 1.247, 17.58], [4.288, 4.426, 17.332], [0.531, 2.021, 18.781], [0.672, 7.086, 14.524], [10.016, 1.338, 13.953]]}, "run_times": ["melt and quench of 2 cells with the learned potential PET-MAD, 64 runs (172 atoms): 2,562 to 6,478 s each on 4 vCPUs (AMD EPYC, Intel Xeon).", "r²SCAN relaxation, 127 runs (172 atoms): 106 to 929 s each on 16 vCPUs (AMD EPYC, Intel Xeon).", "HSE06 single point, 4 runs (172 atoms): 365 to 768 s each on 16 vCPUs (AMD EPYC, Intel Xeon)."]}